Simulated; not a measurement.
{"material": "amorphous SiO₂/largely crystalline HfO₂ with an oxide layer of 75% Ge and 25% Ta", "family": "dipole layers between amorphous silica and largely crystalline hafnia", "design": {"dopant": "Ta", "codopant": "Ge", "share": 75}, "added_cations_1e14_per_cm2": {"Ge": 5.44, "Ta": 1.81}, "method": "Learned potentials made this structure. NEP89 quenched the two films, and PET-MAD relaxed them, and then, with every mass set to 25 u, melted the middle of the stack at 5000 K, held it at 3200 K for 4.5 ps, cooled it to 1400 K in 9 ps and then to 100 K, and relaxed it. r²SCAN at 500 eV (PAW, Γ point, dipole correction) then relaxed it for up to 12 steps, towards 0.12 eV/Å. Atoms tagged 0 stayed where the potentials put them, and those tagged 2 moved as one body. The undoped stacks' and crystalline oxides' values were calculated beforehand in the DFT code, with the same PAW files. A threshold shift is the vacuum step of a blank, which is the same stack with a layer of HfO₂, less this stack's.", "check_against_measurements": "This method missed its check: for six elements, differences between mean shifts were 0.32 V off, where 0.25 was allowed and predicting no change gives 0.44. That supports a large change's direction, and not its size. The other quantities are unchecked. No measured shift was compared for Ge.", "limits": "There is no silicon channel, gate metal or fixed charge, and the layer was put at the interface by hand. The potentials have no explicit long-range electrostatics. PET-MAD's energies favour large dipoles more than r²SCAN's do, so it probably exaggerates differences between layers. The slab's free faces can set its gap. The melt's height is fixed by an assumed volume for each oxide, which the added thickness mostly repeats.", "note": "This is one small glass. Its step scatters from glass to glass by 0.6 to 1.2 V, depending on the layer, so only the mean of many is a prediction. A state's shares are as the DFT code divides it among the atoms, and another division would give other shares.", "zero_of_the_shifts": "The blank only adds HfO₂ to HfO₂, which should shift nothing, yet its vacuum step lies 0.26 ± 0.05 V from that of the stack with no layer, for an unknown cause. So the zero of these shifts is unsure by about that much, and those from the blank were mostly more negative than the measured ones. This layer's mean shift is negative from the blank and positive from the stack with no layer, so the calculation doesn't show which way it moves a threshold.", "threshold_shift_of_all_cells_V": {"mean": -0.209, "standard_error": 0.072, "cells": 126, "mean_from_the_stack_with_no_layer": 0.06}, "r2SCAN": {"vacuum_step_hafnia_less_silica_eV": -1.392, "slab_gap_eV": 3.84, "highest_filled_state_shares": {"O": 0.94, "Si": 0.0, "Hf": 0.05, "Ge": 0.0, "Ta": 0.0}, "lowest_empty_state_shares": {"O": 0.5, "Si": 0.04, "Hf": 0.01, "Ge": 0.27, "Ta": 0.18}, "threshold_shift_V": -0.469, "largest_force_left_eV_per_angstrom": 0.08, "dopants": {"Ge": {"effective_coordination_number": 3.95, "oxygen_bond_angstrom": 1.747, "share_of_its_oxygens_on_Si": 0.32, "share_of_its_oxygens_on_Hf": 0.55}, "Ta": {"effective_coordination_number": 5.02, "oxygen_bond_angstrom": 1.935, "share_of_its_oxygens_on_Si": 0.27, "share_of_its_oxygens_on_Hf": 0.64}}, "Si_O_Si_bridges": 43, "oxygens_on_one_Si": 10, "O_O_bonds": 0}, "structure_from_the_learned_potentials": {"cell_angstrom": [10.5, 10.5, 29.0], "elements": "O O O O Si O Si O O O O O Si O O Si Si Si O Si Si O O O Si O Si O O Si O O O Si O O O O O Si Si O O Si O O O O O Si Si O O O O O O Si Si O Si O O O Si Si O O Si O O Si O Hf Hf O O O O O O O O O O O O Hf O O Hf Hf O O O Hf Hf O O Hf O Hf Hf O Hf Hf Hf Hf O O Hf O Hf O O O O O O O O O O Hf O O O O Hf Hf Hf Hf O O O O Hf O Hf O O Hf O O O Ge O O Ge O O O Ta O Ge Ge O O O O Ta Ge O Ge O O O O O", "tags": "0100111100100001010001101111000100100000111011001000101111110001101011012121122222111221122212221112111211211122221211112111212221121222222121111111111111111111111111111", "positions_angstrom": [[7.958, 3.794, 7.473], [6.038, 8.357, 9.876], [5.118, 6.359, 5.173], [9.864, 5.05, 5.922], [2.928, 9.627, 9.422], [0.896, 2.813, 9.636], [3.758, 4.818, 10.42], [5.952, 0.734, 11.704], [9.252, 0.925, 7.624], [0.346, 1.408, 5.491], [4.75, 3.975, 11.416], [6.62, 9.999, 7.487], [1.799, 3.466, 8.435], [5.679, 4.941, 7.261], [5.818, 0.955, 5.314], [0.108, 8.84, 14.289], [1.825, 1.175, 6.169], [5.158, 0.296, 13.048], [1.164, 7.209, 6.38], [4.845, 2.131, 5.864], [5.746, 4.946, 5.629], [6.368, 3.652, 9.505], [7.317, 2.926, 11.676], [1.703, 10.051, 6.174], [0.91, 1.332, 10.329], [3.826, 9.929, 12.699], [6.189, 6.7, 10.043], [7.878, 7.829, 12.516], [5.318, 7.782, 7.502], [0.31, 5.913, 6.954], [3.46, 8.271, 5.828], [2.49, 5.272, 11.363], [8.858, 8.914, 8.653], [5.643, 9.071, 8.436], [3.153, 8.543, 10.609], [2.117, 8.838, 8.253], [7.311, 4.863, 5.164], [4.976, 3.59, 5.112], [1.847, 2.175, 7.457], [2.095, 8.552, 6.654], [8.907, 7.348, 9.055], [0.19, 10.078, 13.286], [7.758, 0.755, 9.832], [9.296, 1.217, 5.994], [6.558, 7.294, 14.937], [3.186, 3.956, 9.163], [4.357, 10.012, 8.754], [9.771, 6.56, 7.979], [7.477, 6.571, 9.031], [6.4, 3.652, 7.945], [5.002, 7.804, 5.902], [8.697, 2.614, 5.418], [7.862, 5.177, 16.161], [8.28, 0.032, 5.445], [10.292, 0.267, 9.848], [8.607, 0.786, 12.308], [4.689, 6.056, 9.842], [8.968, 0.044, 8.957], [7.431, 1.302, 11.347], [0.044, 7.5, 13.312], [6.719, 10.214, 5.849], [3.318, 1.574, 5.591], [5.481, 2.404, 7.374], [0.616, 1.663, 11.886], [10.069, 1.049, 12.978], [8.514, 4.124, 5.976], [2.287, 0.501, 10.005], [6.064, 8.851, 5.225], [6.34, 4.047, 11.057], [6.8, 5.628, 11.23], [1.253, 4.799, 7.686], [3.674, 8.426, 12.13], [6.25, 2.383, 22.064], [6.543, 0.877, 17.937], [7.714, 2.381, 23.457], [10.15, 7.627, 20.139], [10.286, 0.7, 20.319], [0.997, 5.884, 22.067], [0.997, 9.388, 22.064], [1.0, 2.387, 22.074], [8.972, 9.397, 21.866], [3.761, 7.637, 23.823], [7.864, 0.526, 19.524], [0.011, 2.245, 18.349], [10.378, 3.751, 20.343], [6.567, 4.129, 23.886], [3.724, 9.398, 21.867], [2.967, 4.748, 16.144], [2.212, 5.889, 17.698], [3.759, 4.135, 23.834], [5.137, 7.632, 22.357], [7.719, 5.88, 23.456], [7.619, 8.07, 19.85], [1.322, 7.636, 23.876], [8.975, 2.384, 21.874], [5.131, 0.634, 22.356], [6.072, 3.797, 18.794], [2.477, 3.933, 19.598], [6.192, 9.812, 13.856], [10.381, 0.637, 22.359], [7.126, 9.212, 17.371], [3.452, 5.608, 19.512], [9.142, 9.526, 19.818], [6.572, 7.632, 23.882], [8.41, 6.108, 19.835], [3.23, 9.293, 19.671], [7.719, 9.385, 23.453], [1.43, 2.328, 19.826], [9.824, 9.006, 17.924], [2.308, 7.406, 19.755], [2.469, 5.884, 23.453], [6.246, 9.383, 22.067], [2.468, 2.385, 23.461], [9.007, 4.136, 23.83], [7.73, 4.197, 20.024], [1.315, 0.634, 23.885], [10.446, 4.008, 16.197], [7.721, 2.678, 18.004], [9.712, 5.747, 18.4], [5.49, 1.99, 19.185], [9.006, 0.633, 23.831], [2.488, 0.592, 19.783], [5.021, 4.508, 20.294], [5.998, 5.995, 16.285], [6.564, 0.634, 23.882], [4.851, 7.578, 20.132], [3.757, 0.637, 23.83], [1.318, 4.138, 23.888], [10.384, 7.637, 22.354], [8.903, 2.469, 19.68], [0.79, 7.281, 18.241], [10.383, 4.133, 22.362], [5.118, 7.669, 12.346], [8.974, 5.886, 21.87], [9.011, 7.638, 23.823], [3.726, 5.882, 21.87], [2.468, 9.388, 23.451], [3.724, 2.389, 21.875], [5.131, 4.13, 22.361], [6.815, 6.162, 18.439], [6.248, 5.88, 22.071], [10.01, 2.056, 16.299], [5.045, 9.809, 18.829], [4.554, 5.266, 15.18], [9.626, 7.281, 10.513], [8.716, 9.489, 16.628], [1.444, 8.752, 15.184], [2.577, 7.523, 12.9], [9.527, 5.416, 16.591], [2.986, 2.792, 16.001], [4.951, 7.454, 17.266], [2.106, 8.987, 17.849], [5.996, 8.066, 18.665], [1.91, 5.135, 14.36], [4.187, 1.61, 15.578], [9.255, 6.86, 12.15], [5.655, 1.831, 16.434], [3.632, 10.478, 15.978], [4.663, 1.581, 13.885], [10.486, 6.842, 16.328], [1.498, 5.961, 12.826], [2.039, 9.918, 16.351], [4.601, 4.78, 17.715], [6.422, 8.118, 13.47], [9.922, 1.924, 14.298], [0.886, 0.68, 16.335], [8.459, 0.712, 16.613], [9.169, 8.915, 15.07], [10.182, 5.367, 12.322]]}, "structure_after_r2SCAN": {"cell_angstrom": [10.5, 10.5, 29.0], "elements": "O O O O Si O Si O O O O O Si O O Si Si Si O Si Si O O O Si O Si O O Si O O O Si O O O O O Si Si O O Si O O O O O Si Si O O O O O O Si Si O Si O O O Si Si O O Si O O Si O Hf Hf O O O O O O O O O O O O Hf O O Hf Hf O O O Hf Hf O O Hf O Hf Hf O Hf Hf Hf Hf O O Hf O Hf O O O O O O O O O O Hf O O O O Hf Hf Hf Hf O O O O Hf O Hf O O Hf O O O Ge O O Ge O O O Ta O Ge Ge O O O O Ta Ge O Ge O O O O O", "tags": "0100111100100001010001101111000100100000111011001000101111110001101011012121122222111221122212221112111211211122221211112111212221121222222121111111111111111111111111111", "positions_angstrom": [[7.958, 3.794, 7.473], [6.041, 8.352, 9.868], [5.118, 6.359, 5.173], [9.864, 5.05, 5.922], [2.937, 9.611, 9.429], [0.916, 2.806, 9.647], [3.778, 4.779, 10.4], [6.027, 0.622, 11.747], [9.252, 0.925, 7.624], [0.346, 1.408, 5.491], [4.757, 3.922, 11.392], [6.62, 9.999, 7.487], [1.799, 3.466, 8.435], [5.679, 4.941, 7.261], [5.818, 0.955, 5.314], [0.214, 8.777, 14.268], [1.825, 1.175, 6.169], [5.234, 0.173, 13.083], [1.164, 7.209, 6.38], [4.845, 2.131, 5.864], [5.746, 4.946, 5.629], [6.395, 3.638, 9.502], [7.305, 2.875, 11.685], [1.703, 10.051, 6.174], [0.935, 1.322, 10.338], [3.89, 9.835, 12.721], [6.193, 6.694, 10.082], [7.953, 7.78, 12.474], [5.318, 7.782, 7.502], [0.31, 5.913, 6.954], [3.46, 8.271, 5.828], [2.501, 5.209, 11.331], [8.858, 8.914, 8.653], [5.643, 9.071, 8.436], [3.168, 8.515, 10.604], [2.117, 8.838, 8.253], [7.311, 4.863, 5.164], [4.976, 3.59, 5.112], [1.847, 2.175, 7.457], [2.095, 8.552, 6.654], [8.926, 7.349, 9.068], [0.253, 10.045, 13.307], [7.785, 0.738, 9.849], [9.296, 1.217, 5.994], [6.631, 7.055, 14.833], [3.208, 3.941, 9.128], [4.357, 10.012, 8.754], [9.771, 6.56, 7.979], [7.5, 6.572, 9.087], [6.4, 3.652, 7.945], [5.002, 7.804, 5.902], [8.697, 2.614, 5.418], [8.045, 5.024, 16.113], [8.28, 0.032, 5.445], [10.318, 0.267, 9.839], [8.663, 0.767, 12.327], [4.7, 6.035, 9.847], [8.986, 0.041, 8.96], [7.471, 1.259, 11.374], [0.156, 7.477, 13.248], [6.719, 10.214, 5.849], [3.318, 1.574, 5.591], [5.481, 2.404, 7.374], [0.657, 1.636, 11.902], [10.124, 1.013, 13.0], [8.514, 4.124, 5.976], [2.306, 0.487, 10.015], [6.064, 8.851, 5.225], [6.351, 4.011, 11.058], [6.797, 5.59, 11.246], [1.253, 4.799, 7.686], [3.732, 8.352, 12.108], [6.342, 2.14, 22.079], [6.654, 0.647, 17.94], [7.807, 2.137, 23.471], [10.257, 7.399, 20.158], [10.388, 0.459, 20.334], [1.089, 5.64, 22.082], [1.09, 9.144, 22.078], [1.092, 2.143, 22.088], [9.065, 9.153, 21.881], [3.853, 7.394, 23.838], [7.973, 0.293, 19.521], [0.121, 2.019, 18.38], [10.479, 3.514, 20.362], [6.659, 3.886, 23.901], [3.816, 9.154, 21.882], [3.07, 4.569, 16.146], [2.352, 5.689, 17.732], [3.852, 3.892, 23.848], [5.229, 7.388, 22.372], [7.812, 5.637, 23.47], [7.731, 7.827, 19.849], [1.414, 7.393, 23.891], [9.068, 2.141, 21.889], [5.223, 0.39, 22.371], [6.171, 3.575, 18.798], [2.568, 3.726, 19.638], [6.246, 9.664, 13.891], [10.473, 0.393, 22.373], [7.259, 8.976, 17.373], [3.566, 5.386, 19.535], [9.24, 9.292, 19.838], [6.665, 7.388, 23.897], [8.531, 5.863, 19.835], [3.347, 9.068, 19.672], [7.812, 9.142, 23.468], [1.543, 2.102, 19.859], [9.95, 8.802, 17.942], [2.412, 7.201, 19.782], [2.562, 5.64, 23.468], [6.339, 9.139, 22.082], [2.56, 2.141, 23.476], [9.099, 3.892, 23.845], [7.841, 3.969, 20.031], [1.408, 0.39, 23.9], [10.642, 3.822, 16.269], [7.843, 2.464, 18.006], [9.837, 5.549, 18.396], [5.621, 1.755, 19.202], [9.099, 0.39, 23.846], [2.591, 0.353, 19.799], [5.129, 4.269, 20.304], [6.136, 5.773, 16.236], [6.656, 0.39, 23.897], [4.956, 7.315, 20.114], [3.85, 0.393, 23.844], [1.411, 3.894, 23.902], [10.477, 7.393, 22.369], [9.004, 2.238, 19.695], [0.92, 7.076, 18.269], [10.476, 3.89, 22.377], [5.197, 7.604, 12.264], [9.066, 5.643, 21.885], [9.104, 7.394, 23.838], [3.819, 5.638, 21.885], [2.56, 9.145, 23.466], [3.816, 2.145, 21.89], [5.224, 3.886, 22.376], [6.954, 5.925, 18.423], [6.34, 5.636, 22.086], [10.106, 1.884, 16.347], [5.167, 9.563, 18.843], [4.679, 5.015, 15.177], [9.702, 7.267, 10.496], [8.848, 9.289, 16.647], [1.56, 8.635, 15.14], [2.682, 7.418, 12.898], [9.7, 5.236, 16.585], [3.084, 2.614, 16.042], [5.121, 7.237, 17.212], [2.222, 8.78, 17.84], [6.121, 7.821, 18.661], [2.017, 5.024, 14.362], [4.295, 1.446, 15.617], [9.35, 6.829, 12.131], [5.772, 1.652, 16.461], [3.737, 10.317, 16.018], [4.758, 1.455, 13.929], [10.664, 6.66, 16.334], [1.574, 5.876, 12.844], [2.141, 9.745, 16.363], [4.717, 4.574, 17.714], [6.49, 7.991, 13.434], [9.987, 1.854, 14.344], [0.958, 0.484, 16.335], [8.569, 0.507, 16.637], [9.291, 8.746, 15.075], [10.227, 5.317, 12.354]]}, "run_times": ["melt and quench of 2 cells with the learned potential PET-MAD, 64 runs (169 atoms): 2,138 to 6,758 s each on 4 vCPUs (AMD EPYC, Intel Xeon).", "r²SCAN relaxation, 127 runs (169 atoms): 109 to 902 s each on 16 vCPUs (AMD EPYC, Intel Xeon).", "HSE06 single point, 4 runs (169 atoms): 449 to 876 s each on 16 vCPUs (AMD EPYC, Intel Xeon)."]}